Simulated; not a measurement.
{"material": "amorphous SiO₂/largely crystalline HfO₂ with an oxide layer of 50% Ag and 50% Sn", "family": "dipole layers between amorphous silica and largely crystalline hafnia", "design": {"dopant": "Ag", "codopant": "Sn", "share": 50}, "added_cations_1e14_per_cm2": {"Ag": 3.63, "Sn": 3.63}, "method": "Learned potentials made this structure. NEP89 quenched the two films, and PET-MAD relaxed them, and then, with every mass set to 25 u, melted the middle of the stack at 5000 K, held it at 3200 K for 4.5 ps, cooled it to 1400 K in 9 ps and then to 100 K, and relaxed it. r²SCAN at 500 eV (PAW, Γ point, dipole correction) then relaxed it for up to 12 steps, towards 0.12 eV/Å. Atoms tagged 0 stayed where the potentials put them, and those tagged 2 moved as one body. The undoped stacks' and crystalline oxides' values were calculated beforehand in the DFT code, with the same PAW files. A threshold shift is the vacuum step of a blank, which is the same stack with a layer of HfO₂, less this stack's.", "check_against_measurements": "This method missed its check: for six elements, differences between mean shifts were 0.32 V off, where 0.25 was allowed and predicting no change gives 0.44. That supports a large change's direction, and not its size. The other quantities are unchecked. No measured shift was compared for Ag. No measured shift was compared for Sn.", "limits": "There is no silicon channel, gate metal or fixed charge, and the layer was put at the interface by hand. The potentials have no explicit long-range electrostatics. PET-MAD's energies favour large dipoles more than r²SCAN's do, so it probably exaggerates differences between layers. The slab's free faces can set its gap. The melt's height is fixed by an assumed volume for each oxide, which the added thickness mostly repeats.", "note": "This is one small glass. Its step scatters from glass to glass by 0.6 to 1.2 V, depending on the layer, so only the mean of many is a prediction. A state's shares are as the DFT code divides it among the atoms, and another division would give other shares.", "zero_of_the_shifts": "The blank only adds HfO₂ to HfO₂, which should shift nothing, yet its vacuum step lies 0.26 ± 0.05 V from that of the stack with no layer, for an unknown cause. So the zero of these shifts is unsure by about that much, and those from the blank were mostly more negative than the measured ones.", "threshold_shift_of_all_cells_V": {"mean": -0.548, "standard_error": 0.089, "cells": 108, "mean_from_the_stack_with_no_layer": -0.274}, "r2SCAN": {"vacuum_step_hafnia_less_silica_eV": -0.85, "slab_gap_eV": 2.146, "highest_filled_state_shares": {"O": 0.42, "Si": 0.01, "Hf": 0.02, "Ag": 0.56, "Sn": 0.0}, "lowest_empty_state_shares": {"O": 0.53, "Si": 0.01, "Hf": 0.07, "Ag": 0.18, "Sn": 0.21}, "threshold_shift_V": -0.532, "largest_force_left_eV_per_angstrom": 0.677, "dopants": {"Ag": {"effective_coordination_number": 3.04, "oxygen_bond_angstrom": 2.283, "share_of_its_oxygens_on_Si": 0.2, "share_of_its_oxygens_on_Hf": 0.7}, "Sn": {"effective_coordination_number": 5.23, "oxygen_bond_angstrom": 2.046, "share_of_its_oxygens_on_Si": 0.0, "share_of_its_oxygens_on_Hf": 0.95}}, "Si_O_Si_bridges": 47, "oxygens_on_one_Si": 2, "O_O_bonds": 0}, "structure_from_the_learned_potentials": {"cell_angstrom": [10.5, 10.5, 29.0], "elements": "O O O O O O O O Si O Si O O O Si O Si O O Si O Si O O Si Si Si O O O Si O O O Si O Si O O O Si O O O O O O O O Si Si Si Si O Si O O O O Si O O Si O Si O Si O O O Si Si Hf O O Hf Hf O O O O Hf O O O O O Hf O Hf O O O O Hf O O Hf O Hf O Hf O O O O O O Hf O O O O Hf Hf Hf O Hf O O Hf O O O Hf O Hf O O O Hf Hf O O Hf O Hf O O O Hf O Hf O O Ag Ag O Sn O O O O Sn O Sn O O O Ag Ag Sn", "tags": "001010101101101100101000000111100101010101101000101000101111001110101011212122221212212111121121211212122211222212112122112122122122112111121211111111111111111111", "positions_angstrom": [[5.346, 7.885, 5.525], [6.791, 5.822, 5.925], [8.967, 7.583, 10.375], [0.037, 2.566, 6.741], [6.089, 6.093, 12.064], [3.437, 4.273, 8.159], [8.68, 5.578, 12.083], [1.665, 0.792, 5.772], [3.747, 9.04, 11.222], [7.445, 1.996, 10.262], [1.586, 2.216, 6.535], [7.27, 4.896, 9.966], [0.84, 9.256, 9.982], [2.336, 8.826, 7.271], [8.075, 0.742, 9.463], [1.78, 3.288, 10.113], [7.77, 0.373, 6.373], [4.191, 5.452, 5.901], [6.889, 3.648, 12.293], [1.474, 7.513, 7.747], [5.591, 1.489, 12.036], [8.383, 5.905, 6.195], [7.542, 0.557, 7.969], [5.347, 9.317, 7.721], [9.937, 8.491, 5.985], [5.214, 8.133, 8.836], [2.143, 9.734, 5.91], [0.742, 3.157, 12.778], [4.904, 8.502, 12.205], [3.912, 8.52, 9.697], [0.101, 0.015, 10.667], [5.153, 6.782, 7.92], [8.458, 3.424, 8.06], [3.126, 2.441, 12.171], [2.932, 2.97, 8.974], [3.649, 0.113, 11.153], [5.375, 6.476, 6.323], [7.464, 8.344, 12.344], [8.534, 5.994, 7.82], [2.424, 8.319, 11.758], [9.028, 3.075, 6.562], [7.627, 9.894, 10.24], [9.848, 5.096, 9.819], [8.937, 9.77, 6.074], [0.534, 6.788, 11.555], [9.098, 7.178, 5.448], [3.725, 9.862, 5.469], [1.899, 6.135, 6.968], [9.703, 0.77, 9.544], [8.52, 4.809, 8.93], [6.15, 7.658, 11.671], [2.922, 4.879, 6.729], [5.168, 9.394, 6.092], [10.449, 7.977, 7.439], [8.458, 8.898, 11.197], [0.84, 8.941, 5.206], [6.246, 7.758, 10.037], [1.086, 1.05, 11.335], [9.702, 9.739, 11.804], [1.603, 2.565, 11.578], [6.382, 10.398, 5.659], [2.355, 1.893, 7.921], [1.357, 7.854, 10.644], [4.19, 2.308, 9.796], [7.089, 2.09, 11.862], [8.192, 1.866, 5.865], [4.193, 1.616, 11.279], [2.261, 3.598, 5.937], [1.718, 7.061, 9.282], [8.988, 4.465, 5.71], [9.657, 6.224, 10.975], [7.225, 5.031, 11.593], [3.977, 2.396, 23.369], [10.231, 9.353, 18.478], [2.688, 4.149, 23.739], [5.806, 7.629, 18.291], [1.311, 4.148, 22.269], [0.189, 9.398, 21.973], [7.969, 5.891, 21.779], [7.963, 9.393, 21.778], [0.545, 7.642, 16.351], [3.974, 9.396, 23.37], [6.551, 2.283, 18.295], [5.442, 5.897, 21.972], [5.128, 7.646, 23.79], [6.774, 4.169, 20.083], [2.715, 9.396, 21.787], [5.452, 4.064, 18.408], [9.556, 5.855, 17.851], [0.196, 4.057, 18.354], [1.273, 5.33, 14.353], [7.933, 7.645, 23.731], [6.872, 0.562, 20.166], [4.445, 6.118, 18.484], [1.31, 7.649, 22.271], [9.4, 7.501, 19.88], [2.682, 0.646, 23.741], [2.71, 9.708, 19.554], [1.87, 7.744, 19.865], [3.979, 5.896, 23.367], [9.338, 0.744, 19.636], [6.562, 4.148, 22.264], [4.869, 0.501, 16.619], [10.374, 7.649, 23.794], [5.13, 4.147, 23.792], [2.685, 7.649, 23.743], [1.411, 2.413, 18.183], [1.519, 4.141, 20.126], [9.222, 9.396, 23.362], [2.719, 5.9, 21.786], [0.192, 2.398, 21.973], [5.438, 9.398, 21.974], [3.921, 2.741, 17.918], [9.224, 2.397, 23.363], [1.429, 3.358, 14.651], [0.014, 0.812, 17.758], [5.125, 0.647, 23.794], [2.81, 2.429, 19.682], [7.932, 0.649, 23.727], [10.372, 0.647, 23.791], [10.435, 5.895, 15.603], [7.083, 9.409, 18.201], [7.935, 4.149, 23.74], [6.806, 7.514, 20.072], [6.555, 0.648, 22.262], [7.966, 2.405, 21.779], [8.47, 9.432, 19.71], [0.194, 5.899, 21.978], [10.376, 4.146, 23.793], [1.556, 0.722, 20.209], [1.309, 0.648, 22.269], [9.224, 5.895, 23.365], [9.333, 2.564, 17.958], [6.958, 5.725, 18.061], [6.558, 7.648, 22.261], [8.557, 5.888, 14.95], [2.874, 5.736, 19.682], [9.171, 0.261, 16.401], [2.138, 10.415, 17.734], [2.717, 2.394, 21.787], [8.226, 5.824, 19.671], [5.439, 2.398, 21.974], [8.128, 2.39, 19.615], [9.333, 4.148, 19.905], [1.15, 1.351, 15.745], [8.68, 0.976, 14.589], [7.614, 9.256, 15.796], [4.073, 0.791, 19.746], [5.63, 0.415, 18.505], [0.267, 4.018, 16.249], [6.2, 7.533, 16.26], [5.826, 4.198, 16.274], [4.474, 9.009, 18.762], [0.34, 7.449, 18.364], [3.249, 2.848, 15.142], [3.056, 1.451, 16.561], [8.184, 1.377, 12.72], [1.566, 5.754, 18.172], [4.064, 4.09, 19.966], [6.21, 2.072, 15.424], [0.611, 9.633, 15.401], [6.962, 5.731, 15.99]]}, "structure_after_r2SCAN": {"cell_angstrom": [10.5, 10.5, 29.0], "elements": "O O O O O O O O Si O Si O O O Si O Si O O Si O Si O O Si Si Si O O O Si O O O Si O Si O O O Si O O O O O O O O Si Si Si Si O Si O O O O Si O O Si O Si O Si O O O Si Si Hf O O Hf Hf O O O O Hf O O O O O Hf O Hf O O O O Hf O O Hf O Hf O Hf O O O O O O Hf O O O O Hf Hf Hf O Hf O O Hf O O O Hf O Hf O O O Hf Hf O O Hf O Hf O O O Hf O Hf O O Ag Ag O Sn O O O O Sn O Sn O O O Ag Ag Sn", "tags": "001010101101101100101000000111100101010101101000101000101111001110101011212122221212212111121121211212122211222212112122112122122122112111121211111111111111111111", "positions_angstrom": [[5.346, 7.885, 5.525], [6.791, 5.822, 5.925], [8.95, 7.629, 10.404], [0.037, 2.566, 6.741], [5.966, 6.167, 11.986], [3.437, 4.273, 8.159], [8.528, 5.605, 12.09], [1.665, 0.792, 5.772], [3.699, 9.085, 11.206], [7.321, 2.033, 10.166], [1.586, 2.216, 6.535], [7.216, 4.963, 9.889], [0.829, 9.413, 10.094], [2.336, 8.826, 7.271], [8.049, 0.784, 9.464], [1.774, 3.286, 10.079], [7.77, 0.373, 6.373], [4.191, 5.452, 5.901], [6.643, 3.698, 12.099], [1.474, 7.513, 7.747], [5.587, 1.394, 11.992], [8.383, 5.905, 6.195], [7.542, 0.557, 7.969], [5.347, 9.317, 7.721], [9.937, 8.491, 5.985], [5.214, 8.133, 8.836], [2.143, 9.734, 5.91], [1.043, 3.672, 12.75], [4.884, 8.623, 12.191], [3.909, 8.566, 9.692], [0.042, 0.144, 10.799], [5.153, 6.782, 7.92], [8.458, 3.424, 8.06], [3.147, 2.526, 12.186], [2.932, 2.97, 8.974], [3.473, 0.166, 11.215], [5.375, 6.476, 6.323], [7.434, 8.353, 12.359], [8.534, 5.994, 7.82], [2.394, 8.336, 11.774], [9.028, 3.075, 6.562], [7.622, 9.957, 10.287], [9.799, 5.104, 9.889], [8.937, 9.77, 6.074], [0.473, 6.838, 11.587], [9.098, 7.178, 5.448], [3.725, 9.862, 5.469], [1.899, 6.135, 6.968], [9.666, 0.883, 9.646], [8.52, 4.809, 8.93], [6.101, 7.737, 11.665], [2.922, 4.879, 6.729], [5.168, 9.394, 6.092], [10.449, 7.977, 7.439], [8.432, 8.938, 11.237], [0.84, 8.941, 5.206], [6.255, 7.837, 10.033], [0.9, 1.256, 11.577], [9.646, 9.798, 11.886], [1.588, 2.729, 11.601], [6.382, 10.398, 5.659], [2.355, 1.893, 7.921], [1.273, 7.933, 10.675], [4.173, 2.297, 9.807], [7.024, 2.134, 11.766], [8.192, 1.866, 5.865], [4.176, 1.616, 11.284], [2.261, 3.598, 5.937], [1.645, 7.156, 9.31], [8.988, 4.465, 5.71], [9.59, 6.25, 11.034], [7.082, 5.104, 11.501], [5.559, 3.219, 22.794], [11.702, 10.111, 17.825], [4.27, 4.972, 23.164], [7.373, 8.455, 17.691], [2.893, 4.971, 21.694], [1.771, 10.221, 21.398], [9.551, 6.714, 21.204], [9.545, 10.216, 21.203], [2.208, 8.37, 15.724], [5.555, 10.219, 22.795], [8.061, 3.116, 17.762], [7.024, 6.72, 21.397], [6.709, 8.469, 23.216], [8.341, 5.006, 19.508], [4.297, 10.219, 21.212], [6.992, 4.905, 17.832], [11.133, 6.642, 17.286], [1.754, 4.849, 17.813], [2.767, 5.854, 13.602], [9.515, 8.468, 23.156], [8.424, 1.373, 19.584], [6.014, 6.968, 17.958], [2.892, 8.472, 21.696], [10.989, 8.3, 19.304], [4.264, 1.469, 23.166], [4.29, 10.507, 18.995], [3.412, 8.552, 19.288], [5.561, 6.719, 22.792], [10.88, 1.529, 19.066], [8.144, 4.97, 21.689], [6.33, 1.338, 16.085], [11.956, 8.472, 23.22], [6.711, 4.97, 23.217], [4.267, 8.472, 23.168], [2.967, 3.182, 17.614], [3.082, 4.952, 19.544], [10.804, 10.219, 22.787], [4.301, 6.723, 21.211], [1.773, 3.221, 21.398], [7.02, 10.221, 21.399], [5.423, 3.631, 17.325], [10.806, 3.22, 22.788], [2.764, 3.902, 14.075], [1.529, 1.591, 17.177], [6.707, 1.47, 23.219], [4.385, 3.247, 19.113], [9.514, 1.472, 23.152], [11.954, 1.47, 23.216], [12.115, 6.62, 14.961], [8.635, 10.245, 17.6], [9.517, 4.972, 23.165], [8.39, 8.351, 19.467], [8.137, 1.471, 21.687], [9.548, 3.228, 21.204], [10.008, 10.218, 19.123], [1.776, 6.722, 21.403], [11.958, 4.968, 23.218], [3.148, 1.537, 19.646], [2.89, 1.471, 21.694], [10.805, 6.718, 22.79], [10.884, 3.375, 17.404], [8.538, 6.531, 17.477], [8.14, 8.471, 21.686], [10.189, 6.732, 14.412], [4.432, 6.551, 19.104], [10.708, 1.096, 15.816], [3.634, 11.166, 17.2], [4.299, 3.217, 21.212], [9.804, 6.635, 19.096], [7.021, 3.221, 21.399], [9.675, 3.196, 19.045], [10.893, 4.956, 19.355], [2.611, 2.063, 15.24], [9.613, 1.82, 14.195], [9.564, 9.801, 15.302], [5.643, 1.622, 19.133], [7.196, 1.229, 17.896], [1.88, 4.78, 15.703], [7.876, 8.357, 15.693], [7.296, 5.114, 15.7], [6.039, 9.819, 18.204], [1.903, 8.247, 17.742], [4.685, 3.492, 14.527], [4.521, 2.238, 16.076], [8.218, 1.652, 12.661], [3.142, 6.544, 17.578], [5.629, 4.916, 19.41], [7.077, 3.112, 14.584], [1.891, 10.331, 14.679], [8.566, 6.536, 15.414]]}, "run_times": ["melt and quench of 2 cells with the learned potential PET-MAD, 64 runs (162 atoms): 2,588 to 4,811 s each on 4 vCPUs (AMD EPYC, Intel Xeon).", "r²SCAN relaxation, 127 runs (162 atoms): 123 to 1,212 s each on 16 vCPUs (AMD EPYC, Intel Xeon).", "HSE06 single point, 3 runs (162 atoms): 427 to 565 s each on 16 vCPUs (AMD EPYC)."]}